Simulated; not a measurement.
{"material": "amorphous Si₉₅Ba₅ oxynitride with 19% N", "nominal_atomic_percent": {"Ba": 1.8, "N": 12.17, "O": 51.87, "Si": 34.16}, "how_its_cells_were_made": "The learned potential PET-MAD-S 1.6 cooled 6 melts of about 99 atoms (starting temperature 4000 to 4500 K) at 89 to 99 K/ps, with its pressure corrected to DFT's, to 45% of their starting temperature, and then to 300 K in a few ps. VASP, in r²SCAN+rVV10 without spin, then relaxed each glass's atoms and volume at 0 K. Springs kept the hot anions from pairing. So fast a quench leaves more disorder than a real glass has, and the composition may really crystallise or unmix.", "cells": 6, "density": {"method": "The volume that VASP's r²SCAN+rVV10 gave after the learned potential's quench.", "known_error": "It was 4% from the measured density (root mean square) in 45 oxide glasses and dense films.", "g_per_cm3": 2.58}, "thermal_conductivity": {"method": "Calculated by the harmonic theory of Allen and Feldman, in r²SCAN+rVV10 without spin, by our plane-wave PAW DFT code. That relaxed each cell's atoms again at its volume, to 0.003 eV/Å, and found its force constants by perturbation theory, at 500 eV and Γ. They were interpolated to 4×4×4 wavevectors, with the long-ranged forces of the Born charges. A mode's diffusivity sums its couplings to the others by the heat flux, and we gave that sum's delta function a Gaussian's standard deviation of 1.5 to 1.6 meV, which is four spacings of the lower half of the modes. The modes have Bose–Einstein statistics, and the structure is frozen at every temperature. Anharmonicity, the long free paths of sound waves, any electrons' heat and a film's interfaces are left out.", "known_error": "It usually reads low, and it failed its check on films. For about 55 bulk oxide glasses at room temperature, it gave a median 0.8 of the measured value, and 0.65 to 1.1 for eight in ten. About a quarter of those were measured as diffusivities, which we multiplied by our own heat capacities. For 19 oxide and nitride films the median was 0.8 too, but that range was 0.5 to 1.6, and it predicted the changes between one laboratory's films no better than assuming none. In–Zn and In–Ga–Zn oxides read 0.45 to 0.75, and no oxide of Hf or Zr could be checked. Other temperatures are nearly unchecked, and the cold values can be much lower still, as Si₃N₄'s was at 100 K.", "numerical_tests": "In tests on three to fourteen oxide cells each, other k-points, a higher cutoff or HSE06 moved the value at 300 K by under 2%. Twice the atoms moved Al₂O₃'s by 2%, and SiO₂'s by −1 ± 8%. VASP's force constants, with our own sum, agreed within 3% in two cells.", "at_300_k_w_per_m_k": 0.851, "its_standard_error_over_the_cells": 0.02, "by_cell_at_300_k_w_per_m_k": {"1": 0.827, "2": 0.85, "3": 0.889, "4": 0.762, "5": 0.846, "6": 0.932}, "thermal_diffusivity_at_300_k_mm2_per_s": 0.494, "by_temperature_w_per_m_k": {"100 K": 0.388, "150 K": 0.563, "200 K": 0.688, "250 K": 0.781, "300 K": 0.851, "400 K": 0.948, "500 K": 1.01, "600 K": 1.05}}, "minimum_thermal_conductivity": {"method": "Cahill and Pohl's formula, for comparison, with the speeds of sound from Voigt's averages of VASP's r²SCAN+rVV10 elastic constants. For those a learned potential proposed how the ions follow a strain.", "known_error": "For about 75 oxides and nitrides, the value at 300 K was a median 1.0 times the measured one, and 0.7 to 1.6 for eight in ten. Such cells' Young's moduli average about a fifth under the measured ones, so the speeds are probably a tenth low.", "longitudinal_and_transverse_speeds_km_per_s": [6.1, 3.61], "at_300_k_w_per_m_k": 1.1, "at_high_temperature_w_per_m_k": 1.3}, "thermodynamics": {"method": "Our harmonic sums over the same r²SCAN+rVV10 modes of our DFT code, at constant volume.", "known_error": "They weren't checked against measurements. They leave out anharmonicity, expansion, the glass transition and the configurational entropy.", "heat_capacity_j_per_g_k": {"100 K": 0.229, "150 K": 0.366, "200 K": 0.483, "250 K": 0.583, "300 K": 0.667, "400 K": 0.796, "500 K": 0.883, "600 K": 0.943}, "vibrational_entropy_at_300_k_j_per_k_and_mole_of_atoms": 13.8, "zero_point_energy_mev_per_atom": 104.0}, "vibrations": {"method": "Our sums over the same harmonic r²SCAN+rVV10 modes and Allen–Feldman diffusivities of our DFT code, with the cells pooled. A participation ratio is 1 where all atoms share a mode's energy equally.", "known_error": "They weren't checked against measurements. In four cells of various glasses, VASP's wavenumbers agreed within about 5 cm⁻¹ (root mean square). So small a cell describes the lowest band poorly, and overstates a localised mode's participation ratio.", "columns": ["per cent of the modes", "their mean diffusivity in mm²/s", "per cent of the conductivity at 300 K", "their mean participation ratio at Γ", "per cent of the infrared intensity at Γ, by the Born charges of every cell"], "by_wavenumber_per_cm": {"0 to 100": [5.7, 0.746, 14.4, 0.23, 0.2], "100 to 200": [10.6, 0.726, 25.3, 0.48, 0.5], "200 to 300": [11.9, 0.578, 21.0, 0.48, 1.1], "300 to 400": [13.4, 0.483, 17.7, 0.49, 4.1], "400 to 500": [11.4, 0.358, 9.8, 0.46, 8.5], "500 to 600": [5.7, 0.275, 3.1, 0.37, 3.8], "600 to 700": [5.7, 0.299, 2.7, 0.33, 3.6], "700 to 800": [7.3, 0.278, 2.6, 0.32, 6.9], "800 to 900": [6.9, 0.176, 1.3, 0.24, 11.0], "900 to 1000": [5.4, 0.132, 0.5, 0.13, 19.4], "1000 to 1100": [7.8, 0.195, 0.9, 0.19, 25.5], "1100 to 1200": [5.7, 0.259, 0.6, 0.18, 11.1], "1200 to 1300": [2.1, 0.173, 0.1, 0.07, 3.6], "1300 to 1400": [0.2, 0.025, 0.0, 0.02, 0.4], "1400 to 1500": [0.1, 0.016, 0.0, 0.02, 0.2]}}, "dielectric_response": {"method": "Perturbation theory in r²SCAN+rVV10 by our DFT code, on a shifted 2×2×2 mesh, with the ions' part from the harmonic modes at Γ. One soft mode can dominate that part in a cell, so these are medians over every cell.", "known_error": "These weren't themselves checked against measurements. In 356 oxide cells both constants were a median 2% above those of a method in VASP, whose static constant erred by about 25% against measured oxides. That one was 1.6 to 1.8 times too high for five of nine films with much La or Zr, and only 0.4 to 0.6 of the four highest measured constants, those of Nb₂O₅, SrTa₂O₆, LaLuO₃ and a bismuth borate.", "electronic_dielectric_constant": 2.49, "static_dielectric_constant": 5.29, "mean_born_charges_e": {"Ba": 2.61, "N": -1.98, "O": -1.7, "Si": 3.14}}, "run_times": ["r²SCAN+rVV10 relaxation, perturbation theory with a field and Allen–Feldman sums in our DFT code, 6 runs (97 to 100 atoms): 362 to 478 s each on 16 vCPUs (AMD EPYC)."]}